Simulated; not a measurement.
{"formula": "UNSe", "space_group": "P4/nmm", "property": "band gap", "method": {"name": "HSE06, without phonons or spin–orbit coupling", "program": "dft", "known_error": "In our tests HSE06 and r²SCAN disagreed on which magnets are half-metals, as on Co₂MnSi and Co₂FeSi, and we have no test of one spin's gap against measurement."}, "notes": ["HSE06 exaggerates a metal's splitting of the spins, and can make a half-metal of one that really has no such gap, or no moments.", "The calculation keeps the crystal's symmetry, so it could miss a gap that needs orbitals or charges to order, or atoms to pair.", "The remaining notes are on the crystal's structure and ground state.", "A partly filled 5f shell has several states in r²SCAN, and a calculation can end in one that is up to 0.1 eV per atom above the lowest, with another gap and another ranking of the magnetic orders. In our tests, r²SCAN's volumes for metals with moments on uranium ran from 4% too small to 7% too large. In our tests against measurement, r²SCAN bound U₂N₃ too strongly, by 0.12 to 0.15 eV per atom, though it had UN's formation energy right.", "DFT can miss strong correlation in the 5f bands of uranium, so the real states at the Fermi level may be quite different.", "r²SCAN can give a metal moments that are too large, or that the real one lacks, and can choose the wrong order."], "caution": "Some of these results are doubtful; see the notes after them.", "values": {"band_gap_eV": 0.0, "gap_of_one_spin_eV": 0.59}, "structure": {"origin_choice": 2, "cell": {"a": 3.815, "c": 7.169}, "sites": [["U", "2c", 0.25, 0.25, 0.1691], ["N", "2a", 0.75, 0.25, 0], ["Se", "2c", 0.25, 0.25, 0.6352]], "relaxed_in": "r²SCAN", "starting_structure": "a calculated one from the Alexandria database"}, "ground_state": {"method": "r²SCAN", "program": "dft", "energy_above_hull_meV_per_atom": 0, "band_gap_eV": 0.0, "band_gap_with_spin_orbit_eV": 0.0, "magnetic_order": "ferromagnetic"}, "notes_on_the_results": {"notes": ["It is a half-metal in HSE06: the minority spin has a gap of 0.59 eV, with the Fermi level about 0.2 eV above the gap's lower edge.", "HSE06's state is the lower of two that were found with the d or f orbitals filled differently, by 103 meV per atom.", "In r²SCAN it is a half-metal too.", "The remaining notes are on the crystal's structure and ground state.", "The ground state's moments on uranium are the spins alone, without the orbital moments that spin–orbit coupling brings. The real moments on uranium, and their order, may be quite different, and in many such metals they vanish.", "Spin–orbit coupling takes the ground state's density of states at the Fermi level from 0.53 to 0.77 per eV per atom. So large a change may come from a sharp peak, and is then unreliable."]}, "run_times": {"this_property": ["HSE06 single point with band energies, 2 runs (6 atoms, 144 k-points, bands at 9 k-points, spin-polarised): 5.8 to 6.3 min each on 16 vCPUs (Intel Xeon).", "PBEsol+U single point, 2 runs (6 atoms, 32 k-points, spin-polarised): 11 to 21 s each on 4 vCPUs (Intel Xeon).", "PBEsol+U search for the lowest filling of the orbitals (6 atoms, 32 k-points, spin-polarised, light settings): 3.0 min on 4 vCPUs (Intel Xeon).", "Together these used 3.5 vCPU-hours."]}}